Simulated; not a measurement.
{"material": "amorphous Ta₇₁Al₁₇Y₁₂ oxide", "nominal_atomic_percent": {"Al": 5.3, "O": 68.85, "Ta": 22.12, "Y": 3.74}, "how_its_cells_were_made": "The learned potential PET-MAD-S 1.6 cooled 6 melts of about 100 atoms (starting temperature 4100 to 4400 K) at 90 to 97 K/ps, with its pressure corrected to DFT's, to 45% of their starting temperature, and then to 300 K in a few ps. VASP, in r²SCAN+rVV10 without spin, then relaxed each glass's atoms and volume at 0 K. Springs kept the hot anions from pairing. So fast a quench leaves more disorder than a real glass has, and the composition may really crystallise or unmix.", "cell": "Number 4 of 6. One cell's values scatter about the glass's.", "atoms_in_the_cell": {"Al": 5, "O": 66, "Ta": 21, "Y": 4}, "structure": {"method": "A learned potential's quench, last relaxed in r²SCAN+rVV10 by our DFT code.", "cubic_cell_side_angstrom": 11.049, "positions_angstrom": {"Al": [[8.21, 10.88, 0.95], [7.37, 1.79, 2.99], [0.05, 6.21, 8.68], [6.43, 1.66, 7.94], [3.83, 10.06, 11.01]], "O": [[5.57, 2.44, 6.65], [6.11, 7.73, 2.32], [0.98, 2.6, 2.79], [7.95, 6.79, 0.03], [5.6, 1.89, 9.48], [5.79, 2.67, 1.27], [1.72, 9.93, 7.05], [3.55, 1.12, 5.74], [7.87, 1.03, 10.72], [9.56, 7.09, 8.86], [3.48, 2.94, 2.53], [7.7, 4.1, 10.83], [4.18, 9.65, 4.32], [6.8, 8.32, 9.21], [0.86, 0.81, 0.78], [10.78, 1.0, 7.21], [6.07, 11.01, 7.5], [1.01, 7.22, 7.65], [9.43, 6.47, 5.37], [7.18, 5.55, 8.45], [8.83, 10.08, 8.9], [7.24, 3.7, 3.39], [3.53, 7.34, 3.23], [0.14, 10.73, 9.56], [2.15, 3.25, 0.23], [9.62, 9.53, 5.38], [2.81, 6.07, 0.76], [3.42, 6.84, 6.06], [5.04, 4.45, 9.97], [10.1, 2.16, 9.9], [8.27, 0.71, 4.12], [5.1, 8.56, 6.96], [3.73, 9.68, 9.13], [5.73, 1.8, 3.8], [1.11, 5.22, 2.55], [6.81, 0.36, 1.87], [0.14, 0.32, 4.09], [1.85, 3.03, 5.27], [1.08, 9.14, 2.04], [8.63, 6.03, 2.54], [3.27, 3.74, 7.59], [8.75, 2.17, 1.88], [7.88, 4.53, 6.04], [5.32, 6.91, 10.86], [6.76, 9.27, 5.02], [1.6, 8.67, 4.6], [3.8, 0.87, 0.43], [7.07, 6.62, 4.54], [9.78, 10.68, 1.72], [8.15, 1.7, 7.93], [5.57, 10.35, 10.61], [7.93, 9.2, 0.54], [10.29, 8.63, 10.9], [10.46, 4.16, 0.74], [2.06, 9.75, 10.71], [5.16, 5.29, 2.12], [1.1, 5.68, 5.14], [7.97, 7.68, 7.0], [3.82, 8.91, 1.34], [8.78, 8.7, 3.15], [0.84, 5.66, 10.1], [2.66, 0.12, 2.84], [10.23, 4.99, 7.74], [2.47, 1.15, 8.6], [9.98, 4.03, 4.22], [4.51, 4.23, 4.7]], "Ta": [[7.85, 7.61, 1.81], [8.63, 8.43, 9.82], [1.27, 4.84, 0.66], [4.34, 6.91, 1.41], [0.35, 9.98, 0.56], [3.84, 3.01, 6.03], [9.12, 2.99, 0.27], [2.23, 1.6, 1.78], [5.53, 9.45, 8.43], [8.32, 5.05, 4.2], [8.66, 5.82, 7.17], [1.89, 10.49, 8.78], [6.51, 5.49, 10.16], [5.89, 1.12, 0.19], [9.62, 10.56, 3.75], [0.78, 4.1, 4.04], [2.76, 9.16, 3.14], [5.14, 3.58, 2.97], [9.65, 0.82, 8.62], [8.27, 8.18, 5.24], [1.7, 7.25, 5.92]], "Y": [[5.1, 7.63, 4.87], [1.38, 0.72, 5.78], [3.54, 2.91, 9.55], [5.5, 0.13, 5.2]]}}, "density": {"method": "The volume that VASP's r²SCAN+rVV10 gave after the learned potential's quench.", "known_error": "It was 4% from the measured density (root mean square) in 45 oxide glasses and dense films.", "g_per_cm3": 6.58}, "thermal_conductivity": {"method": "Calculated by the harmonic theory of Allen and Feldman, in r²SCAN+rVV10 without spin, by our plane-wave PAW DFT code. That relaxed the cell's atoms again at its volume, to 0.003 eV/Å, and found its force constants by perturbation theory, at 500 eV and Γ. They were interpolated to 4×4×4 wavevectors, with the long-ranged forces of the Born charges. A mode's diffusivity sums its couplings to the others by the heat flux, and we gave that sum's delta function a Gaussian's standard deviation of 1.2 meV, which is four spacings of the lower half of the modes. The modes have Bose–Einstein statistics, and the structure is frozen at every temperature. Anharmonicity, the long free paths of sound waves, any electrons' heat and a film's interfaces are left out.", "known_error": "It usually reads low, and it failed its check on films. For about 55 bulk oxide glasses at room temperature, it gave a median 0.8 of the measured value, and 0.65 to 1.1 for eight in ten. About a quarter of those were measured as diffusivities, which we multiplied by our own heat capacities. For 19 oxide and nitride films the median was 0.8 too, but that range was 0.5 to 1.6, and it predicted the changes between one laboratory's films no better than assuming none. In–Zn and In–Ga–Zn oxides read 0.45 to 0.75, and no oxide of Hf or Zr could be checked. Other temperatures are nearly unchecked, and the cold values can be much lower still, as Si₃N₄'s was at 100 K.", "cautions": ["Some of these results are doubtful; see the notes after them."], "at_300_k_w_per_m_k": 0.639, "along_x_y_and_z_at_300_k_w_per_m_k": [0.703, 0.582, 0.632], "by_temperature_w_per_m_k": {"100 K": 0.35, "150 K": 0.461, "200 K": 0.538, "250 K": 0.596, "300 K": 0.639, "400 K": 0.696, "500 K": 0.731, "600 K": 0.752}, "notes_on_the_results": {"cautions": ["In this cell, some interpolated modes away from Γ are imaginary, and are left out."]}}, "dielectric_response": {"method": "Perturbation theory in r²SCAN+rVV10 by our DFT code, on a shifted 2×2×2 mesh, with the ions' part from the harmonic modes at Γ. One soft mode can dominate that part in a cell.", "known_error": "These weren't themselves checked against measurements. In 356 oxide cells both constants were a median 2% above those of a method in VASP, whose static constant erred by about 25% against measured oxides. That one was 1.6 to 1.8 times too high for five of nine films with much La or Zr, and only 0.4 to 0.6 of the four highest measured constants, those of Nb₂O₅, SrTa₂O₆, LaLuO₃ and a bismuth borate.", "electronic_dielectric_constant": 3.83, "static_dielectric_constant": 15.4, "mean_born_charges_e": {"Al": 3.09, "O": -2.32, "Ta": 5.77, "Y": 4.15}}, "run_times": ["r²SCAN+rVV10 relaxation, perturbation theory with a field and Allen–Feldman sums in our DFT code (96 atoms): 494 s on 16 vCPUs (AMD EPYC)."]}